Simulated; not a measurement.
{"formula": "Ca2HfZrO6", "space_group": "P2_1/c", "property": "infrared spectrum", "method": {"name": "r²SCAN, from the harmonic vibrations at Γ and the Born charges", "program": "dft", "known_error": "In our tests of r²SCAN on 200 measured infrared and Raman lines of 41 crystals, half of the frequencies were within 1.6% and nine in ten within 7%, soft ones worst, but no intensity was compared with a measurement."}, "notes": ["By symmetry, the optical modes are 12Ag + 12Bg, seen in Raman spectra alone; and 17Au + 16Bu, seen in infrared spectra alone.", "Only a few kinds of bond are examined in naming a mode's motion, so it may also stretch others.", "The lines are at their harmonic, transverse frequencies. Stability away from Γ wasn't calculated. Intensities are areas, averaged over directions and for a mole of the formula as it's written. A relative one has the largest as 100, and is null where symmetry forbids the line. Brackets give the direction of the field that is absorbed. Only the main shares of the kinetic energy are given.", "The values leave out spin–orbit coupling.", "The remaining notes are on the crystal's structure and ground state.", "The gap in r²SCAN is typically 20 to 30% too narrow, by our tests."], "caution": "Some of these results are doubtful; see the notes after them.", "values": {"infrared_active_lines": 33, "strongest_line_cm-1": 267, "its_intensity_km_per_mol": 1320, "total_intensity_km_per_mol": 11664, "highest_polar_longitudinal_frequency_cm-1": 723, "lines": [{"frequency_cm-1": 91, "symmetry": "Bu (⊥ b)", "relative_intensity": 24, "raman_active": false, "kinetic_energy": "Hf 41%, O 39%"}, {"frequency_cm-1": 91, "symmetry": "Au (∥ b)", "relative_intensity": 0, "raman_active": false, "kinetic_energy": "Hf 60%, O 21%"}, {"frequency_cm-1": 121, "symmetry": "Au (∥ b)", "relative_intensity": 0, "raman_active": false, "kinetic_energy": "Hf 76%, Zr 19%"}, {"frequency_cm-1": 123, "symmetry": "Au (∥ b)", "relative_intensity": 7, "raman_active": false, "kinetic_energy": "Ca 40%, Zr 32%, O 18%"}, {"frequency_cm-1": 123, "symmetry": "Bu (⊥ b)", "relative_intensity": 26, "raman_active": false, "kinetic_energy": "Ca 38%, Hf 34%, O 24%"}, {"frequency_cm-1": 136, "symmetry": "Bu (⊥ b)", "relative_intensity": 13, "raman_active": false, "kinetic_energy": "Ca 42%, Zr 39%"}, {"frequency_cm-1": 141, "symmetry": "Ag", "relative_intensity": null, "raman_active": true, "kinetic_energy": "O 71%, Ca 29%"}, {"frequency_cm-1": 163, "symmetry": "Ag", "relative_intensity": null, "raman_active": true, "kinetic_energy": "Ca 78%, O 22%"}, {"frequency_cm-1": 168, "symmetry": "Au (∥ b)", "relative_intensity": 0, "raman_active": false, "kinetic_energy": "Ca 75%"}, {"frequency_cm-1": 178, "symmetry": "Bg", "relative_intensity": null, "raman_active": true, "kinetic_energy": "O 83%, Ca 17%"}, {"frequency_cm-1": 180, "symmetry": "Bu (⊥ b)", "relative_intensity": 31, "raman_active": false, "kinetic_energy": "Ca 45%, O 36%"}, {"frequency_cm-1": 186, "symmetry": "Ag", "relative_intensity": null, "raman_active": true, "kinetic_energy": "Ca 93%"}, {"frequency_cm-1": 188, "symmetry": "Au (∥ b)", "relative_intensity": 29, "raman_active": false, "kinetic_energy": "O 44%, Zr 38%"}, {"frequency_cm-1": 190, "symmetry": "Au (∥ b)", "relative_intensity": 0, "raman_active": false, "kinetic_energy": "O 58%"}, {"frequency_cm-1": 192, "symmetry": "Bg", "relative_intensity": null, "raman_active": true, "kinetic_energy": "Ca 93%"}, {"frequency_cm-1": 195, "symmetry": "Bu (⊥ b)", "relative_intensity": 53, "raman_active": false, "kinetic_energy": "Hf 33%, O 31%, Zr 27%"}, {"frequency_cm-1": 196, "symmetry": "Bu (⊥ b)", "relative_intensity": 78, "raman_active": false, "kinetic_energy": "O 40%, Hf 35%, Zr 22%"}, {"frequency_cm-1": 200, "symmetry": "Au (∥ b)", "relative_intensity": 4, "raman_active": false, "kinetic_energy": "Ca 52%, Hf 26%, O 18%"}, {"frequency_cm-1": 214, "symmetry": "Bg", "relative_intensity": null, "raman_active": true, "kinetic_energy": "Ca 51%, O 49%"}, {"frequency_cm-1": 229, "symmetry": "Bg", "relative_intensity": null, "raman_active": true, "kinetic_energy": "Ca 66%, O 34%"}, {"frequency_cm-1": 241, "symmetry": "Au (∥ b)", "relative_intensity": 16, "raman_active": false, "kinetic_energy": "O 36%, Zr 35%, Hf 16%"}, {"frequency_cm-1": 242, "symmetry": "Bg", "relative_intensity": null, "raman_active": true, "kinetic_energy": "O 52%, Ca 48%"}, {"frequency_cm-1": 246, "symmetry": "Au (∥ b)", "relative_intensity": 36, "raman_active": false, "kinetic_energy": "O 86%"}, {"frequency_cm-1": 262, "symmetry": "Bu (⊥ b)", "relative_intensity": 1, "raman_active": false, "kinetic_energy": "Ca 38%, Zr 24%, O 24%"}, {"frequency_cm-1": 263, "symmetry": "Ag", "relative_intensity": null, "raman_active": true, "kinetic_energy": "Ca 74%, O 26%"}, {"frequency_cm-1": 267, "symmetry": "Au (∥ b)", "relative_intensity": 100, "raman_active": false, "kinetic_energy": "O 57%, Zr 36%"}, {"frequency_cm-1": 270, "symmetry": "Bu (⊥ b)", "relative_intensity": 16, "raman_active": false, "kinetic_energy": "Zr 41%, O 27%, Ca 22%"}, {"frequency_cm-1": 276, "symmetry": "Bu (⊥ b)", "relative_intensity": 0, "raman_active": false, "kinetic_energy": "O 55%, Ca 22%, Zr 20%"}, {"frequency_cm-1": 294, "symmetry": "Ag", "relative_intensity": null, "raman_active": true, "kinetic_energy": "O 98%"}, {"frequency_cm-1": 311, "symmetry": "Ag", "relative_intensity": null, "raman_active": true, "kinetic_energy": "O 79%, Ca 21%"}, {"frequency_cm-1": 312, "symmetry": "Au (∥ b)", "relative_intensity": 6, "raman_active": false, "kinetic_energy": "Ca 44%, O 30%, Zr 19%"}, {"frequency_cm-1": 325, "symmetry": "Au (∥ b)", "relative_intensity": 2, "raman_active": false, "kinetic_energy": "O 61%, Zr 23%"}, {"frequency_cm-1": 326, "symmetry": "Bu (⊥ b)", "relative_intensity": 84, "raman_active": false, "kinetic_energy": "O 63%, Zr 25%"}, {"frequency_cm-1": 341, "symmetry": "Bu (⊥ b)", "relative_intensity": 94, "raman_active": false, "kinetic_energy": "O 63%, Zr 16%, Ca 15%"}, {"frequency_cm-1": 351, "symmetry": "Bg", "relative_intensity": null, "raman_active": true, "kinetic_energy": "O 92%"}, {"frequency_cm-1": 365, "symmetry": "Bg", "relative_intensity": null, "raman_active": true, "kinetic_energy": "O 88%"}, {"frequency_cm-1": 366, "symmetry": "Ag", "relative_intensity": null, "raman_active": true, "kinetic_energy": "O 97%"}, {"frequency_cm-1": 371, "symmetry": "Bu (⊥ b)", "relative_intensity": 17, "raman_active": false, "kinetic_energy": "O 69%, Zr 19%"}, {"frequency_cm-1": 400, "symmetry": "Au (∥ b)", "relative_intensity": 5, "raman_active": false, "kinetic_energy": "O 68%, Zr 17%"}, {"frequency_cm-1": 401, "symmetry": "Bu (⊥ b)", "relative_intensity": 0, "raman_active": false, "kinetic_energy": "O 79%"}, {"frequency_cm-1": 427, "symmetry": "Bg", "relative_intensity": null, "raman_active": true, "kinetic_energy": "O 98%"}, {"frequency_cm-1": 433, "symmetry": "Ag", "relative_intensity": null, "raman_active": true, "kinetic_energy": "O 100%"}, {"frequency_cm-1": 440, "symmetry": "Ag", "relative_intensity": null, "raman_active": true, "kinetic_energy": "O 100%"}, {"frequency_cm-1": 465, "symmetry": "Au (∥ b)", "relative_intensity": 3, "raman_active": false, "kinetic_energy": "O 96%", "motion": "stretches Hf–O"}, {"frequency_cm-1": 473, "symmetry": "Bg", "relative_intensity": null, "raman_active": true, "kinetic_energy": "O 100%"}, {"frequency_cm-1": 481, "symmetry": "Bu (⊥ b)", "relative_intensity": 3, "raman_active": false, "kinetic_energy": "O 98%", "motion": "stretches Hf–O and Zr–O"}, {"frequency_cm-1": 482, "symmetry": "Au (∥ b)", "relative_intensity": 8, "raman_active": false, "kinetic_energy": "O 80%"}, {"frequency_cm-1": 502, "symmetry": "Au (∥ b)", "relative_intensity": 84, "raman_active": false, "kinetic_energy": "O 98%", "motion": "stretches Hf–O and Zr–O"}, {"frequency_cm-1": 505, "symmetry": "Bu (⊥ b)", "relative_intensity": 75, "raman_active": false, "kinetic_energy": "O 99%", "motion": "stretches Hf–O and Zr–O"}, {"frequency_cm-1": 508, "symmetry": "Au (∥ b)", "relative_intensity": 1, "raman_active": false, "kinetic_energy": "O 99%", "motion": "stretches Hf–O and Zr–O"}, {"frequency_cm-1": 526, "symmetry": "Bu (⊥ b)", "relative_intensity": 64, "raman_active": false, "kinetic_energy": "O 99%", "motion": "stretches Hf–O and Zr–O"}, {"frequency_cm-1": 558, "symmetry": "Ag", "relative_intensity": null, "raman_active": true, "kinetic_energy": "O 100%", "motion": "stretches Hf–O and Zr–O"}, {"frequency_cm-1": 564, "symmetry": "Bg", "relative_intensity": null, "raman_active": true, "kinetic_energy": "O 100%", "motion": "stretches Hf–O and Zr–O"}, {"frequency_cm-1": 571, "symmetry": "Ag", "relative_intensity": null, "raman_active": true, "kinetic_energy": "O 100%", "motion": "stretches Hf–O and Zr–O"}, {"frequency_cm-1": 721, "symmetry": "Bg", "relative_intensity": null, "raman_active": true, "kinetic_energy": "O 97%", "motion": "stretches Hf–O and Zr–O"}, {"frequency_cm-1": 761, "symmetry": "Bg", "relative_intensity": null, "raman_active": true, "kinetic_energy": "O 100%", "motion": "stretches Hf–O and Zr–O"}, {"frequency_cm-1": 782, "symmetry": "Ag", "relative_intensity": null, "raman_active": true, "kinetic_energy": "O 100%", "motion": "stretches Hf–O and Zr–O"}]}, "structure": {"cell": {"a": 5.567, "b": 5.753, "c": 9.737, "beta": 124.85}, "sites": [["Ca", "4e", 0.2367, 0.051, 0.7501], ["Hf", "2a", 0, 0, 0], ["Zr", "2d", 0.5, 0, 0.5], ["O", "4e", 0.1407, 0.2016, 0.4436], ["O", "4e", 0.2449, 0.6998, 0.444], ["O", "4e", 0.3549, 0.0401, 0.2489]], "relaxed_in": "r²SCAN", "starting_structure": "a calculated one from the Alexandria database"}, "ground_state": {"method": "r²SCAN", "program": "dft", "energy_above_hull_meV_per_atom": 0, "magnetic_order": "none"}, "notes_on_the_results": {"notes": ["The second strongest line, at 341 cm⁻¹, is 94% as strong as the strongest, so a small error could make them change places.", "The Born charges, as means over directions and each element's atoms, are 2.40 for Ca, 5.61 for Hf, 5.66 for Zr and −2.68 for O. A line's dipole needn't follow from the mean Born charges, since their principal values run from −4.30 to −1.75 for O."]}, "run_times": {"this_property": ["r²SCAN DFPT Γ-point phonons, permittivity and Born charges with their ground state (20 atoms, 36 k-points, further k-points of its own for the field's response): 61 s on 16 vCPUs (AMD EPYC)."]}}